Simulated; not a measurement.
{"formula": "Sr2Rh3Sn4", "space_group": "Fmmm", "property": "orbital make-up of the electronic states", "method": {"name": "r²SCAN, with Löwdin's projections of the states", "program": "our DFT code", "known_error": "In our tests on 61 crystals, our DFT code and VASP agreed within 0.05 eV on a centre and 1 point on a share nine times in ten, but another choice of orbitals often changes a share by 10 to 60% of itself, and typically moves a centre by 0.1 eV, or by 0.3 for an early metal's d and 0.7 for a metal's p."}, "notes": ["Our DFT code projects the states on free atoms' orbitals, made orthogonal by Löwdin's method, and our own script averages over energy, so counts and shares are approximate.", "A shell's centre is the mean energy of the middle 80% of its filled states, over all its element's atoms, and its marks are the means around their 10% and 90% points. Its count includes its share of the bonds, so a formally empty shell has one too.", "Energies are from the Fermi level, and states are counted down to −12 eV, or −17 for Sn 5s and Sn 5p. A shell may have gaps between its marks, so its centre is a mean and needn't be a level. Weight in a distant band can pull a mark far out, and the centre too.", "Densities of states are of both spins, and are converged to about 5%, except beside narrow peaks and in dips. Those at the Fermi level are averaged over about 0.1 eV, so beside a steep edge they take in its tail.", "The rest of the states lies in shells that aren't named, such as most elements' outer s, or in no orbital, as between the atoms. Most metals' empty p shells aren't projected on, so their neighbours' counts and shares take in part of that weight.", "The empty d shell of Sr is projected on for the shares, and not for the counts.", "The d shell of Sr is wide enough to take in part of the neighbours' states, so its weight at the Fermi level can be too high.", "These states are calculated without spin–orbit coupling, which would split Sn 5p."], "values": {"filled_shells": {"Rh 4d": {"electrons_per_atom": 8.5, "centre_eV": -2.21, "lower_mark_eV": -3.9, "upper_mark_eV": -0.9}, "Sn 5s": {"electrons_per_atom": 1.6, "centre_eV": -7.24, "lower_mark_eV": -9.2, "upper_mark_eV": -2.2}, "Sn 5p": {"electrons_per_atom": 2.8, "centre_eV": -2.7, "lower_mark_eV": -5.8, "upper_mark_eV": -0.5}}, "states_at_the_fermi_level_per_eV_per_atom": 0.45, "mean_states_per_eV_per_atom_in_ranges_from_the_fermi_level": {"−1.5 to 0 eV": 0.88, "−0.3 to 0 eV": 0.52, "0 to 0.3 eV": 0.36, "0 to 1.5 eV": 0.45}, "shares_at_the_fermi_level_percent": {"Sn 5p": 42, "Rh 4d": 32, "Sr 4d": 13, "Sn 5s": 5, "the rest": 8}, "states_at_the_fermi_level_per_eV_per_atom_of_its_element": {"Sr 4d": 0.26, "Rh 4d": 0.43, "Sn 5s": 0.05, "Sn 5p": 0.43}}, "structure": {"cell": {"a": 5.947, "b": 10.375, "c": 13.569}, "sites": [["Sr", "8i", 0, 0, 0.3757], ["Rh", "4a", 0, 0, 0], ["Rh", "8e", 0.25, 0.25, 0], ["Sn", "16m", 0, 0.1708, 0.1497]], "relaxed_in": "r²SCAN", "starting_structure": "a calculated one from the Alexandria database"}, "ground_state": {"method": "r²SCAN", "program": "our DFT code", "energy_above_hull_meV_per_atom": 116, "magnetic_order": "none"}, "notes_on_the_results": {"notes": ["Within 1.5 eV of the Fermi level the density of states, per eV and atom and averaged over about 0.1 eV, is highest (1.40) at −1.35 eV. Within 1.5 eV of the Fermi level it is lowest (0.34) at +0.25 eV."]}, "run_times": {"this_property": ["Our DFT code, r²SCAN single point with density of states, 2 runs (9 atoms, 8×8×8 k-mesh, 14×14×14 k-mesh for the density of states): 27 s each on 16 vCPUs (AMD EPYC).", "Of these, the runs added for the analysis of the shells (methods run: r²SCAN) used 7.2 vCPU-minutes.", "Of these, the runs added for the analysis of the Fermi level (methods run: r²SCAN) used 7.2 vCPU-minutes.", "A calculation may also rest on runs that weren't added for it."]}}